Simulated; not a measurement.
{"material": "amorphous SiO₂/largely crystalline HfO₂ with an oxide layer of 75% Zr and 25% Gd", "family": "dipole layers between amorphous silica and largely crystalline hafnia", "design": {"dopant": "Gd", "codopant": "Zr", "share": 75}, "added_cations_1e14_per_cm2": {"Gd": 1.81, "Zr": 5.44}, "method": "Learned potentials made this structure. NEP89 quenched the two films, and PET-MAD relaxed them, and then, with every mass set to 25 u, melted the middle of the stack at 5000 K, held it at 3200 K for 4.5 ps, cooled it to 1400 K in 9 ps and then to 100 K, and relaxed it. r²SCAN in VASP at 420 eV (PAW, Γ point, dipole correction) then relaxed it for up to 12 steps, towards 0.12 eV/Å. Atoms tagged 0 stayed where the potentials put them, and those tagged 2 moved as one body. A threshold shift is the vacuum step of a blank, which is the same stack with a layer of HfO₂, less this stack's. The learned potential is poor for open 4f shells, so it melted Y in place of Gd, and only the DFT relaxation tells the two apart. There Gd is trivalent, with its 4f electrons held in the core, so their levels are left out of the gap. Our DFT code has no PAW file of Eu, Gd or Yb with 4f in the core, so VASP calculated these cells. The undoped ones are our DFT code's.", "check_against_measurements": "This method missed its check: for six elements, differences between mean shifts were 0.32 V off, where 0.25 was allowed and predicting no change gives 0.44. That supports a large change's direction, and not its size. The other quantities are unchecked. Measured with Gd alone, in other stacks: about −0.35 V from a cap of unknown dose, though +0.11 V without the gate's silicon overlayer (Caraveo-Frescas et al., Applied Physics Letters, 2012). No measured shift was compared for Zr.", "limits": "There is no silicon channel, gate metal or fixed charge, and the layer was put at the interface by hand. The potentials have no explicit long-range electrostatics. PET-MAD's energies favour large dipoles more than r²SCAN's do, so it probably exaggerates differences between layers. The slab's free faces can set its gap. The melt's height is fixed by an assumed volume for each oxide, which the added thickness mostly repeats.", "note": "This is one small glass. Its step scatters from glass to glass by 0.6 to 1.2 V, depending on the layer, so only the mean of many is a prediction. A state's shares are of its weight inside VASP's PAW spheres, and another division would give other shares.", "zero_of_the_shifts": "The blank only adds HfO₂ to HfO₂, which should shift nothing, yet its vacuum step lies 0.26 ± 0.05 V from that of the stack with no layer, for an unknown cause. So the zero of these shifts is unsure by about that much, and those from the blank were mostly more negative than the measured ones. This layer's mean shift is negative from the blank and positive from the stack with no layer, so the calculation doesn't show which way it moves a threshold.", "threshold_shift_of_all_cells_V": {"mean": -0.094, "standard_error": 0.072, "cells": 128, "mean_from_the_stack_with_no_layer": 0.171}, "r2SCAN": {"vacuum_step_hafnia_less_silica_eV": -0.779, "slab_gap_eV": 3.723, "highest_filled_state_shares": {"O": 0.92, "Si": 0.0, "Hf": 0.07, "Zr": 0.0, "Gd": 0.0}, "lowest_empty_state_shares": {"O": 0.15, "Si": 0.0, "Hf": 0.44, "Zr": 0.36, "Gd": 0.05}, "threshold_shift_V": -0.196, "largest_force_left_eV_per_angstrom": 0.095, "dopants": {"Gd": {"effective_coordination_number": 4.89, "oxygen_bond_angstrom": 2.265, "share_of_its_oxygens_on_Si": 0.44, "share_of_its_oxygens_on_Hf": 0.67}, "Zr": {"effective_coordination_number": 5.26, "oxygen_bond_angstrom": 2.072, "share_of_its_oxygens_on_Si": 0.39, "share_of_its_oxygens_on_Hf": 0.68}}, "Si_O_Si_bridges": 39, "oxygens_on_one_Si": 18, "O_O_bonds": 0}, "structure_from_the_learned_potentials": {"cell_angstrom": [10.5, 10.5, 29.0], "elements": "O O O O O O Si O Si Si Si O O O O O Si Si Si O O O O O O Si Si Si O O O Si O O O O Si O O O O Si O O O O Si Si O O Si Si O O Si O O O O O Si Si Si Si O O O Si O O O Si O O Hf O O Hf O Hf O O O Hf O Hf O O O O Hf O Hf Hf Hf Hf O O O O O O Hf O O O Hf O Hf O O O O Hf O O Hf Hf O O O Hf O O Hf O Hf O O O Hf Hf O O O Hf Hf O O O O Hf O O O O O Zr Zr O Gd Zr O O O O Zr O O O O Zr O Gd O Zr O", "tags": "10111001101101000101001001100010000101111001000010001111001111100101010121112212222122111221211121121122211112112222121221122112211122122111222111111111111111111111111", "positions_angstrom": [[8.242, 2.604, 9.798], [5.072, 6.774, 6.375], [4.294, 7.265, 9.718], [7.699, 4.297, 11.526], [1.676, 4.377, 12.73], [7.881, 7.636, 6.038], [1.552, 8.604, 6.38], [6.226, 8.737, 10.749], [3.176, 6.041, 9.522], [4.148, 9.952, 6.212], [7.547, 9.676, 10.904], [4.388, 4.556, 13.086], [2.979, 3.093, 6.282], [5.94, 4.936, 15.722], [3.766, 5.393, 8.104], [9.77, 1.144, 8.469], [4.413, 2.364, 6.513], [8.974, 9.045, 15.316], [8.202, 1.289, 8.873], [3.356, 4.998, 10.736], [1.189, 4.68, 7.864], [5.832, 3.13, 6.205], [4.929, 0.987, 12.792], [2.469, 7.542, 7.244], [9.342, 5.638, 5.316], [0.256, 3.631, 13.106], [3.669, 1.018, 11.732], [9.357, 4.074, 5.763], [6.7, 7.83, 8.229], [0.802, 9.751, 7.244], [1.539, 6.41, 9.558], [0.252, 5.694, 8.725], [4.373, 0.968, 5.665], [9.897, 6.681, 7.724], [2.63, 5.498, 5.782], [6.728, 6.29, 10.33], [3.447, 0.871, 8.666], [10.036, 3.224, 11.72], [0.708, 9.852, 9.833], [1.563, 7.251, 14.446], [9.008, 6.433, 11.89], [7.42, 2.819, 6.485], [1.883, 1.278, 8.483], [6.601, 6.241, 13.011], [0.444, 3.66, 5.675], [4.423, 2.023, 8.102], [1.805, 4.212, 6.407], [0.62, 0.262, 8.483], [7.452, 10.403, 12.333], [3.784, 10.035, 7.805], [9.432, 7.019, 6.184], [6.34, 7.835, 6.652], [2.59, 10.435, 12.185], [9.75, 4.863, 9.698], [5.926, 7.529, 9.683], [10.121, 4.797, 14.075], [8.34, 2.939, 5.077], [7.462, 1.465, 7.418], [5.919, 7.838, 15.47], [3.959, 0.661, 10.184], [6.935, 4.43, 16.996], [7.496, 5.903, 11.71], [3.17, 4.149, 12.088], [3.541, 6.37, 6.83], [8.438, 3.956, 7.161], [7.433, 0.13, 9.612], [2.795, 9.296, 5.507], [8.955, 3.772, 10.624], [5.598, 9.187, 6.087], [8.96, 8.892, 10.764], [0.24, 7.899, 5.641], [10.421, 9.494, 11.197], [7.671, 3.136, 21.905], [8.709, 1.249, 20.274], [2.718, 6.464, 19.762], [8.563, 8.474, 16.724], [7.67, 10.138, 21.905], [3.832, 1.383, 22.402], [9.053, 6.619, 18.275], [1.167, 6.632, 23.497], [7.714, 1.385, 23.862], [10.199, 6.634, 22.103], [10.198, 3.134, 22.105], [2.756, 3.162, 19.858], [2.461, 4.882, 23.873], [1.167, 3.132, 23.498], [3.607, 8.124, 17.052], [3.438, 5.681, 15.388], [0.816, 9.981, 18.712], [7.714, 4.884, 23.86], [6.421, 3.131, 23.492], [1.065, 7.009, 18.689], [9.084, 4.883, 22.389], [4.162, 4.317, 16.695], [5.446, 8.763, 17.19], [7.503, 10.109, 19.716], [0.021, 1.382, 23.918], [8.81, 8.416, 20.156], [3.793, 1.371, 20.268], [5.275, 1.381, 23.923], [8.948, 5.097, 20.267], [0.713, 8.356, 12.121], [1.167, 10.131, 23.498], [0.02, 4.884, 23.919], [2.421, 6.636, 21.916], [8.351, 4.145, 16.321], [10.33, 5.144, 18.803], [3.11, 0.253, 17.769], [2.556, 10.334, 19.744], [10.197, 10.132, 22.106], [2.577, 10.088, 14.93], [5.943, 0.171, 18.513], [4.945, 10.132, 22.11], [6.421, 6.631, 23.491], [2.462, 1.386, 23.874], [5.274, 8.381, 23.923], [1.446, 10.365, 16.477], [9.084, 1.383, 22.39], [9.166, 7.786, 14.328], [2.419, 3.137, 21.914], [7.672, 6.636, 21.904], [7.611, 6.587, 19.661], [1.406, 4.731, 19.9], [2.462, 8.385, 23.871], [3.834, 8.382, 22.4], [8.856, 10.319, 18.272], [9.9, 8.462, 18.222], [5.274, 4.882, 23.922], [7.713, 8.384, 23.859], [0.444, 1.609, 16.777], [8.984, 0.83, 13.63], [2.094, 6.845, 16.543], [0.02, 8.381, 23.92], [4.945, 3.132, 22.11], [1.305, 1.665, 19.855], [6.421, 10.131, 23.492], [9.085, 8.382, 22.389], [6.028, 3.138, 17.451], [0.749, 5.055, 16.739], [3.338, 8.427, 20.14], [4.946, 6.631, 22.108], [3.832, 4.882, 22.401], [2.419, 10.138, 21.915], [7.799, 10.006, 14.742], [3.404, 2.934, 17.969], [10.14, 0.295, 12.092], [7.688, 2.236, 14.018], [2.391, 8.887, 13.412], [4.804, 1.39, 17.292], [4.342, 2.602, 15.542], [5.828, 9.703, 13.89], [10.115, 1.396, 18.838], [4.242, 8.074, 13.354], [6.484, 8.21, 18.96], [9.836, 3.303, 18.201], [3.275, 5.715, 17.933], [10.197, 3.496, 16.053], [5.317, 10.427, 15.969], [10.168, 10.176, 15.063], [0.102, 2.382, 14.151], [6.729, 5.446, 18.235], [5.086, 6.415, 14.279], [0.772, 8.463, 16.645], [5.683, 2.844, 13.824], [3.879, 4.859, 20.325], [10.365, 6.74, 13.31], [3.201, 2.573, 11.778]]}, "structure_after_r2SCAN": {"cell_angstrom": [10.5, 10.5, 29.0], "elements": "O O O O O O Si O Si Si Si O O O O O Si Si Si O O O O O O Si Si Si O O O Si O O O O Si O O O O Si O O O O Si Si O O Si Si O O Si O O O O O Si Si Si Si O O O Si O O O Si O O Hf O O Hf O Hf O O O Hf O Hf O O O O Hf O Hf Hf Hf Hf O O O O O O Hf O O O Hf O Hf O O O O Hf O O Hf Hf O O O Hf O O Hf O Hf O O O Hf Hf O O O Hf Hf O O O O Hf O O O O O Zr Zr O Gd Zr O O O O Zr O O O O Zr O Gd O Zr O", "tags": "10111001101101000101001001100010000101111001000010001111001111100101010121112212222122111221211121121122211112112222121221122112211122122111222111111111111111111111111", "positions_angstrom": [[8.222, 2.62, 9.767], [5.072, 6.774, 6.375], [4.252, 7.301, 9.668], [7.632, 4.296, 11.493], [1.591, 4.392, 12.721], [7.881, 7.636, 6.038], [1.552, 8.604, 6.38], [6.203, 8.728, 10.733], [3.154, 6.06, 9.51], [4.148, 9.952, 6.212], [7.513, 9.678, 10.889], [4.278, 4.589, 13.085], [2.979, 3.093, 6.282], [5.766, 4.975, 15.722], [3.766, 5.393, 8.104], [9.77, 1.144, 8.469], [4.413, 2.364, 6.513], [8.858, 9.1, 15.268], [8.202, 1.289, 8.873], [3.297, 5.028, 10.732], [1.189, 4.68, 7.864], [5.832, 3.13, 6.205], [4.875, 1.029, 12.766], [2.469, 7.542, 7.244], [9.342, 5.638, 5.316], [0.168, 3.656, 13.1], [3.603, 1.042, 11.727], [9.357, 4.074, 5.763], [6.7, 7.83, 8.229], [0.802, 9.751, 7.244], [1.522, 6.432, 9.536], [0.252, 5.694, 8.725], [4.373, 0.968, 5.665], [9.897, 6.681, 7.724], [2.63, 5.498, 5.782], [6.615, 6.255, 10.307], [3.447, 0.871, 8.666], [9.966, 3.236, 11.712], [0.703, 9.85, 9.828], [1.401, 7.285, 14.434], [8.878, 6.464, 11.853], [7.42, 2.819, 6.485], [1.883, 1.278, 8.483], [6.47, 6.218, 12.988], [0.444, 3.66, 5.675], [4.423, 2.023, 8.102], [1.805, 4.212, 6.407], [0.62, 0.262, 8.483], [7.42, 10.393, 12.324], [3.784, 10.035, 7.805], [9.432, 7.019, 6.184], [6.34, 7.835, 6.652], [2.525, 10.464, 12.194], [9.739, 4.872, 9.694], [5.885, 7.533, 9.663], [9.998, 4.827, 14.038], [8.34, 2.939, 5.077], [7.462, 1.465, 7.418], [5.809, 7.872, 15.449], [3.929, 0.659, 10.189], [6.746, 4.469, 17.005], [7.379, 5.892, 11.695], [3.082, 4.169, 12.075], [3.541, 6.37, 6.83], [8.438, 3.956, 7.161], [7.405, 0.153, 9.614], [2.795, 9.296, 5.507], [8.909, 3.794, 10.606], [5.598, 9.187, 6.087], [8.929, 8.909, 10.716], [0.24, 7.899, 5.641], [10.38, 9.511, 11.176], [7.484, 3.186, 21.84], [8.537, 1.288, 20.221], [2.546, 6.502, 19.715], [8.48, 8.496, 16.669], [7.483, 10.187, 21.84], [3.645, 1.433, 22.337], [8.896, 6.67, 18.246], [0.98, 6.682, 23.432], [7.527, 1.435, 23.797], [10.012, 6.684, 22.038], [10.011, 3.183, 22.04], [2.571, 3.206, 19.805], [2.274, 4.932, 23.808], [0.98, 3.182, 23.432], [3.491, 8.106, 17.002], [3.277, 5.701, 15.347], [0.647, 10.024, 18.686], [7.527, 4.934, 23.795], [6.234, 3.181, 23.427], [0.894, 7.053, 18.668], [8.897, 4.933, 22.324], [3.974, 4.328, 16.664], [5.308, 8.793, 17.153], [7.345, 10.147, 19.666], [-0.166, 1.432, 23.853], [8.648, 8.463, 20.114], [3.611, 1.422, 20.212], [5.088, 1.431, 23.858], [8.782, 5.146, 20.217], [0.634, 8.359, 12.101], [0.98, 10.181, 23.433], [-0.167, 4.933, 23.854], [2.234, 6.686, 21.851], [8.15, 4.14, 16.316], [10.164, 5.197, 18.767], [2.943, 0.259, 17.734], [2.383, 10.379, 19.704], [10.01, 10.182, 22.041], [2.458, 10.124, 14.945], [5.786, 0.207, 18.474], [4.758, 10.182, 22.045], [6.234, 6.681, 23.426], [2.275, 1.435, 23.809], [5.087, 8.431, 23.858], [1.289, 10.402, 16.453], [8.897, 1.432, 22.325], [8.984, 7.87, 14.223], [2.232, 3.187, 21.849], [7.485, 6.686, 21.84], [7.46, 6.639, 19.627], [1.238, 4.776, 19.848], [2.275, 8.434, 23.806], [3.646, 8.432, 22.335], [8.689, 10.346, 18.229], [9.756, 8.495, 18.196], [5.087, 4.932, 23.858], [7.526, 8.434, 23.794], [0.266, 1.634, 16.739], [8.913, 0.868, 13.589], [1.941, 6.868, 16.51], [-0.167, 8.431, 23.854], [4.758, 3.182, 22.045], [1.141, 1.702, 19.804], [6.234, 10.181, 23.427], [8.898, 8.432, 22.324], [5.808, 3.204, 17.475], [0.572, 5.111, 16.699], [3.162, 8.471, 20.097], [4.759, 6.681, 22.043], [3.645, 4.932, 22.336], [2.232, 10.188, 21.85], [7.701, 10.119, 14.76], [3.184, 2.953, 17.905], [10.093, 0.315, 12.068], [7.662, 2.298, 13.949], [2.263, 8.925, 13.433], [4.624, 1.415, 17.275], [4.215, 2.623, 15.515], [5.728, 9.717, 13.874], [9.945, 1.43, 18.794], [4.096, 8.079, 13.376], [6.35, 8.259, 18.905], [9.7, 3.355, 18.166], [3.072, 5.72, 17.89], [10.024, 3.53, 16.033], [5.18, 10.452, 15.948], [10.087, 10.187, 14.998], [0.021, 2.411, 14.141], [6.566, 5.511, 18.22], [4.952, 6.424, 14.282], [0.659, 8.502, 16.632], [5.617, 2.892, 13.812], [3.695, 4.896, 20.271], [10.221, 6.778, 13.287], [3.128, 2.596, 11.742]]}, "run_times": ["melt and quench of 2 cells with the learned potential PET-MAD, 64 runs (167 atoms): 2,199 to 8,080 s each on 4 vCPUs (AMD EPYC, Intel Xeon).", "r²SCAN relaxation in VASP, 128 runs (167 atoms): 835 to 5,429 s each on 16 vCPUs (AMD EPYC, Intel Xeon).", "HSE06 single point in VASP, 4 runs (167 atoms): 1,705 to 3,071 s each on 16 vCPUs (AMD EPYC, Intel Xeon)."]}